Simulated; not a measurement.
{"formula": "Ba2Pd5Bi3", "space_group": "Ibam", "property": "orbital make-up of the electronic states", "method": {"name": "r²SCAN+rVV10, with Löwdin's projections of the states", "program": "our DFT code", "known_error": "In our tests on 61 crystals, our DFT code and VASP agreed within 0.05 eV on a centre and 1 point on a share nine times in ten, but another choice of orbitals often changes a share by 10 to 60% of itself, and typically moves a centre by 0.1 eV, or by 0.3 for an early metal's d and 0.7 for a metal's p."}, "notes": ["Our DFT code projects the states on free atoms' orbitals, made orthogonal by Löwdin's method, and our own script averages over energy, so counts and shares are approximate.", "A shell's centre is the mean energy of the middle 80% of its filled states, over all its element's atoms, and its marks are the means around their 10% and 90% points. Its count includes its share of the bonds, so a formally empty shell has one too.", "Energies are from the Fermi level, and states are counted down to −12 eV, or −17 for Ba 5p, Bi 6s and Bi 6p. A shell may have gaps between its marks, so its centre is a mean and needn't be a level. Weight in a distant band can pull a mark far out, and the centre too.", "Densities of states are of both spins, and are converged to about 5%, except beside narrow peaks and in dips. Those at the Fermi level are averaged over about 0.1 eV, so beside a steep edge they take in its tail.", "The rest of the states lies in shells that aren't named, such as most elements' outer s, or in no orbital, as between the atoms. Most metals' empty p shells aren't projected on, so their neighbours' counts and shares take in part of that weight.", "The empty d shell of Ba is projected on for the shares, and not for the counts.", "The d shell of Ba is wide enough to take in part of the neighbours' states, so its weight at the Fermi level can be too high.", "These states are calculated without spin–orbit coupling, which would split Ba 5p and Bi 6p."], "structure": {"cell": {"a": 10.998, "b": 12.98, "c": 6.912}, "sites": [["Ba", "8j", 0.2339, 0.1275, 0], ["Pd", "4a", 0, 0, 0.25], ["Pd", "8g", 0, 0.2719, 0.25], ["Pd", "8j", 0.1469, 0.3863, 0], ["Bi", "4b", 0.5, 0, 0.25], ["Bi", "8j", 0.1086, 0.8623, 0]], "relaxed_in": "r²SCAN+rVV10", "starting_structure": "a calculated one from the Alexandria database"}, "values": {"filled_shells": {"Ba 5p": {"electrons_per_atom": 6.0, "centre_eV": -13.57, "lower_mark_eV": -13.8, "upper_mark_eV": -12.9}, "Pd 4d": {"electrons_per_atom": 9.5, "centre_eV": -2.7, "lower_mark_eV": -4.0, "upper_mark_eV": -1.3}, "Bi 6s": {"electrons_per_atom": 1.7, "centre_eV": -11.27, "lower_mark_eV": -12.2, "upper_mark_eV": -6.3}, "Bi 6p": {"electrons_per_atom": 3.6, "centre_eV": -3.06, "lower_mark_eV": -4.8, "upper_mark_eV": -0.4}}, "states_at_the_fermi_level_per_eV_per_atom": 0.65, "mean_states_per_eV_per_atom_in_ranges_from_the_fermi_level": {"−1.5 to 0 eV": 0.67, "−0.3 to 0 eV": 0.63, "0 to 0.3 eV": 0.59, "0 to 1.5 eV": 0.4}, "shares_at_the_fermi_level_percent": {"Bi 6p": 40, "Pd 4d": 32, "Ba 5d": 17, "Bi 6s": 2, "the rest": 10}, "states_at_the_fermi_level_per_eV_per_atom_of_its_element": {"Ba 5d": 0.56, "Pd 4d": 0.41, "Bi 6s": 0.044, "Bi 6p": 0.86}}, "ground_state": {"method": "r²SCAN+rVV10", "program": "our DFT code", "energy_above_hull_meV_per_atom": 47, "magnetic_order": "none"}, "notes_on_the_results": {"notes": ["Within 1.5 eV of the Fermi level the density of states, per eV and atom and averaged over about 0.1 eV, is highest (1.39) at the lower end of that range. Within 1.5 eV of the Fermi level it is lowest (0.20) at +1.00 eV."]}, "run_times": {"this_property": ["Our DFT code, r²SCAN+rVV10 single point with density of states, 2 runs (20 atoms, 6×6×6 k-mesh, 11×11×11 k-mesh for the density of states): 4.7 to 5.2 min each on 16 vCPUs (Intel Xeon).", "Of these, the runs added for the analysis of the shells (methods run: r²SCAN+rVV10) used 76 vCPU-minutes.", "Of these, the runs added for the analysis of the Fermi level (methods run: r²SCAN+rVV10) used 83 vCPU-minutes.", "A calculation may also rest on runs that weren't added for it."]}}